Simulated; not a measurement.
{"formula": "LaNiAu", "space_group": "P2_1/c", "property": "relaxed structure and formation energy", "method": {"name": "r²SCAN", "program": "our DFT code", "known_error": "On alloys and other crystals with few anions or none in our tests, it missed measured formation enthalpies by 0.05 eV per atom and volumes by 1.5% on average. Its competing phases and elements may have used any of our builds. Put on one zero, their energies agreed within 0.13 meV per atom in nine of ten, but about one magnetic run in fifty ended in another state."}, "notes": ["A learned potential took the relaxation's first steps, and DFT finished it. No distortion of lower symmetry was looked for, except any that an order of spins or orbitals brings, so the crystal may be unstable against one.", "The values with spin–orbit coupling rest on a further run, with no atom moved. All the others leave it out. In our tests on six compounds, our DFT code and VASP differed by 0.01 eV per atom on average in the coupling's effect on the formation energy.", "The hull is built from a list of measured and predicted phases of these elements, in the same method. Most of those were relaxed by a learned potential and then loosely by DFT, which in a few left the potential's cell as it was.", "In our tests the cohesive energies of 22 transition metals missed by 0.4 eV per atom on average, and a compound carries its elements' errors in proportion.", "The states at the Fermi level are averaged over about 0.1 eV.", "The formation energy is relative to double hcp La, ferromagnetic fcc Ni and fcc Au.", "Our list of phases has no other structure of this formula, so none was compared."], "values": {"formation_energy_eV_per_atom": -0.568, "energy_above_hull_meV_per_atom": 68, "cohesive_energy_eV_per_atom": 4.57, "band_gap_eV": 0.0, "states_at_fermi_level_per_eV_per_atom": 0.59, "unenhanced_sommerfeld_coefficient_mJ_per_K2_per_mol_of_atoms": 1.39, "density_g_per_cm3": 10.59, "volume_Å3_per_atom": 20.62, "magnetic_order": "none", "formation_energy_with_spin_orbit_eV_per_atom": -0.58, "band_gap_with_spin_orbit_eV": 0.0, "states_at_fermi_level_with_spin_orbit_per_eV_per_atom": 0.58, "dimensions_of_bonding": 3, "is_polar": false, "nearest_neighbours_Å": {"Ni–Ni": 2.4, "Ni–Au": 2.61, "La–Ni": 2.88}, "neighbours": {"La": "5 Ni at 2.88 to 3.10 Å, 6 Au at 3.13 to 3.51 Å and 4 La (2 at 3.72, 1 at 3.81 and 1 at 3.82 Å)", "Ni": "1 Ni at 2.40 Å, 3 Au (1 at 2.61, 1 at 2.67 and 1 at 2.75 Å) and 5 La at 2.88 to 3.10 Å", "Au": "3 Ni (1 at 2.61, 1 at 2.67 and 1 at 2.75 Å), 3 Au (1 at 3.02 and 2 at 3.22 Å) and 6 La at 3.13 to 3.51 Å [distorted anticuboctahedron]"}, "lowest_mixture_of_other_formulas": [{"formula": "La3Au4", "space_group": "R-3", "share_of_atoms": 0.467, "formation_energy_eV_per_atom": -0.904, "structure_is_by_analogy": true}, {"formula": "LaNi5", "space_group": "P6/mmm", "share_of_atoms": 0.4, "formation_energy_eV_per_atom": -0.235, "structure_is_from": "the Materials Project"}, {"formula": "LaAu", "space_group": "Cmcm", "share_of_atoms": 0.133, "formation_energy_eV_per_atom": -0.9, "structure_is_from": "the Materials Project"}], "energy_above_that_mixture_meV_per_atom": 68}, "structure": {"cell": {"a": 6.3, "b": 5.517, "c": 7.664, "beta": 111.75}, "sites": [["La", "4e", 0.1943, 0.1093, 0.3754], ["Ni", "4e", 0.1718, 0.6138, 0.5286], ["Au", "4e", 0.4045, 0.5938, 0.3004]], "relaxed_in": "r²SCAN", "before_relaxation": {"source": "a calculated one from the Alexandria database", "space_group": "P2_1/c", "cell": {"a": 6.35, "b": 5.538, "c": 7.729, "beta": 111.57}, "sites": [["La", "4e", 0.1942, 0.1111, 0.3756], ["Ni", "4e", 0.1695, 0.6162, 0.5259], ["Au", "4e", 0.4062, 0.5934, 0.2986]]}}, "notes_on_the_results": {"notes": ["No lower state came from starting with parallel or opposed spins."]}, "run_times": {"relaxation_and_ground_state": ["The learned potential PET-OMat, first guess at the structure, which DFT may not use (12 atoms): 9 s on 4 vCPUs (AMD EPYC).", "Our DFT code, r²SCAN single point, 3 runs (12 atoms): from 25 s (144 k-points, light settings) to 38 s (160 k-points, light settings) on 4 vCPUs (Intel Xeon), summing to 90 s.", "Our DFT code, r²SCAN single point, 9 runs: from 12 s (12 atoms, 144 k-points, spin-polarised, light settings) to 51 s (12 atoms, 350 k-points) on 16 vCPUs, summing to 4.2 min.", "Our DFT code, r²SCAN relaxation (12 atoms, 160 k-points, 5 steps): 21 s on 16 vCPUs (Intel Xeon).", "Our DFT code, r²SCAN single point with band energies (12 atoms, 180 k-points, bands at 272 k-points): 27 s on 16 vCPUs (AMD EPYC).", "Our DFT code, r²SCAN single point with density of states (12 atoms, 72 k-points, 576-point k-mesh for the density of states): 23 s on 16 vCPUs (Intel Xeon).", "Our DFT code, r²SCAN+SOC single point with density of states (12 atoms, 72 k-points, 576-point k-mesh for the density of states): 58 s on 16 vCPUs (Intel Xeon).", "Together these used 1.8 vCPU-hours."]}}